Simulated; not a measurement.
{"formula": "C14H12O5", "space_group": "P-1", "property": "refractive index and optical absorption", "method": {"name": "r²SCAN+rVV10 by independent particles, moved to HSE06's gap, without excitons, local fields, phonons or spin–orbit coupling", "program": "dft", "known_error": "In our tests on three crystals of molecules or rare-gas atoms the refractive index was 6 to 9% too high, partly because their relaxed cells are denser than the measured ones."}, "notes": ["Local fields, which are strong in a molecule or a molecular ion, would lower the index most along its bonds, and can halve the birefringence, though they hardly changed a carbonate's.", "The onsets rest on HSE06's gap, which is too narrow in such crystals, and leave out excitons, which lower a real edge and so take back much of that error, or reverse it. In our two tests, that gap lay 0.3 and 0.4 eV above the measured edge of absorption.", "The remaining notes are on the crystal's structure and ground state.", "In a crystal of molecules, the gap in r²SCAN+rVV10 was typically 35 to 45% narrower than by G₀W₀ in our tests."], "structure": {"cell": {"a": 8.105, "b": 8.142, "c": 9.18, "alpha": 88.22, "beta": 97.92, "gamma": 110.49}, "sites": [["C", "2i", 0.0205, 0.1816, 0.1738], ["C", "2i", 0.0262, 0.818, 0.6744], ["C", "2i", 0.0328, 0.3056, 0.5758], ["C", "2i", 0.0786, 0.3065, 0.4339], ["C", "2i", 0.1002, 0.4441, 0.83], ["C", "2i", 0.1236, 0.8247, 0.3914], ["C", "2i", 0.1473, 0.4403, 0.6794], ["C", "2i", 0.1795, 0.9447, 0.6347], ["C", "2i", 0.2104, 0.2141, 0.155], ["C", "2i", 0.2298, 0.9491, 0.4956], ["C", "2i", 0.2946, 0.562, 0.6365], ["C", "2i", 0.3386, 0.5643, 0.4905], ["C", "2i", 0.4421, 0.0903, 0.7918], ["C", "2i", 0.471, 0.7553, 0.1065], ["H", "2i", 0.0302, 0.5423, 0.1752], ["H", "2i", 0.0887, 0.3209, 0.8858], ["H", "2i", 0.1628, 0.8292, 0.2827], ["H", "2i", 0.2107, 0.1282, 0.0664], ["H", "2i", 0.1976, 0.5536, 0.8949], ["H", "2i", 0.2885, 0.1926, 0.255], ["H", "2i", 0.2721, 0.3506, 0.1238], ["H", "2i", 0.3501, 0.0511, 0.4713], ["H", "2i", 0.3289, 0.7074, 0.1126], ["H", "2i", 0.3823, 0.6688, 0.7087], ["H", "2i", 0.5271, 0.6529, 0.1334], ["H", "2i", 0.5094, 0.2, 1.0056], ["O", "2i", 0.0959, 0.849, 0.9316], ["O", "2i", 0.2233, 0.4338, 0.393], ["O", "2i", 0.2749, 0.08, 0.7339], ["O", "2i", 0.4643, 0.6697, 0.4412], ["O", "2i", 0.4946, 0.0177, 0.2337]], "relaxed_in": "r²SCAN+rVV10", "starting_structure": "a measured one from the Crystallography Open Database"}, "values": {"refractive_index_at_long_wavelengths": 1.79, "electronic_permittivity": 3.22, "refractive_index_at_589_nm": 1.86, "refractive_index_at_589_nm_by_polarisation": {"at 32° from b": 1.57, "at 12° from c": 1.89, "at 51° from a": 2.09}, "birefringence_at_long_wavelengths": 0.423, "birefringence_at_589_nm": 0.521, "abbe_number": 14, "onset_of_direct_absorption_at_1_per_μm_eV": 3.62, "onset_above_band_gap_eV": 0.06, "onset_of_direct_absorption_at_10_per_μm_eV": 3.69, "direct_absorption_at_589_nm_per_μm": 0, "efficiency_of_an_ideal_solar_cell_0.5_μm_thick_by_direct_absorption_percent": 0.8}, "ground_state": {"method": "r²SCAN+rVV10", "program": "dft", "energy_above_hull_meV_per_atom": 216, "magnetic_order": "none"}, "notes_on_the_results": {"notes": ["Every transition is moved up by 0.77 eV, which makes the least direct gap 3.61 eV, as in HSE06. The band gap in HSE06 is 3.56 eV, and without phonons nothing is absorbed between the two.", "The transition across r²SCAN+rVV10's least direct gap, at Γ, is forbidden or nearly so: its Kane energy 2|p|²/m is under 0.01 eV. The first transition at that point whose mean Kane energy is 1 eV or more lies 0.09 eV higher. But absorption is strong just above that gap, so the transition across the least direct gap doesn't describe the edge.", "Some polarisation reaches 1 per μm at 3.61 eV, and at 4.07 eV all of them do, a spread of 0.46 eV. The first polarisation lies at 45° from a and the last at 38° from b, 84° apart.", "Up to 11 eV, the mean ε₂, smoothed by 0.1 eV, has 6 peaks, of which the lowest in energy and the most prominent are 3.3 at 4.1 eV, 2.0 at 5.0 eV, 2.9 at 5.6 eV and 1.6 at 9.5 eV.", "The remaining notes are on the crystal's structure and ground state.", "Its volume ends 9% smaller than in the measured structure from which it began. The calculation leaves out thermal and zero-point expansion."]}, "run_times": {"this_property": ["HSE06 single point with band energies (62 atoms, 3×3×3 k-mesh, bands at 7 k-points): 22 s on 32 vCPUs (AMD EPYC).", "r²SCAN+rVV10 single point with independent-particle optics (62 atoms, 36 k-points, 240 bands, k·p interpolation between the k-points): 89 s on 16 vCPUs (Intel Xeon).", "r²SCAN+rVV10 single point with independent-particle optics (62 atoms, 36 k-points, 1 k-point for the optics, 85 empty bands): 50 s on 16 vCPUs (Intel Xeon).", "Together these used 49 vCPU-minutes."]}}